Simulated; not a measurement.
{"formula": "RaNiOsO6", "space_group": "P312", "property": "effective masses", "method": {"name": "r²SCAN+U without spin–orbit coupling or phonons, as the bare bands' conductivity masses, averaged over each edge's carriers at 300 K", "program": "The DFT code and BoltzTraP2 26.3.1"}, "notes": ["A carrier's mass is the harmonic mean over directions.", "The distance to the next band is the least at one k-point, among the states within 0.1 eV of the edge.", "The masses are averaged over magnetic domains.", "Spin–orbit coupling on its heavy atoms can change the masses markedly.", "The moments are held in their order, which a real crystal may have lost at 300 K. Another order, even of nearly the same energy, can halve or double a heavy mass.", "These masses can depend strongly on the U, and with the same U two codes differed by a quarter in one of our tests. Real carriers in such a crystal may hop as small polarons, which are left out.", "The remaining notes are on the crystal's structure and ground state.", "Nearly all the compounds of Ra from which the hull is built are copies of like elements' compounds, so a missing competing phase is likelier than usual.", "In our tests on oxides of divalent Mn or Ni, the gap in r²SCAN with a U was mostly too narrow, by up to 1.8 eV.", "r²SCAN+U can choose the wrong magnetic order, or give one to a crystal that really has none."], "caution": "Some of these results are doubtful; see the notes after them.", "values": {"electron_mass_mₑ": 1.2, "electron_masses_by_direction_mₑ": {"in the ab plane": 1.1, "along c": 1.5}, "electron_density_of_states_mass_mₑ": 1.1, "effective_density_of_conduction_states_at_300_K_per_cm3": 2.9e+19, "distance_to_the_next_conduction_band_of_its_spin_eV": 0.33, "hole_mass_mₑ": 7.6, "hole_masses_by_direction_mₑ": {"in the ab plane": 6.5, "along c": 11}, "hole_density_of_states_mass_mₑ": 11, "effective_density_of_valence_states_at_300_K_per_cm3": 9.3e+20, "distance_to_the_next_valence_band_of_its_spin_eV": 0.01}, "structure": {"cell": {"a": 5.269, "c": 5.724}, "sites": [["Ra", "1a", 0, 0, 0], ["Ni", "1d", "1/3", "2/3", 0.5], ["Os", "1f", "2/3", "1/3", 0.5], ["O", "6l", 0.4086, 0.0244, 0.6871]], "relaxed_in": "r²SCAN+U (U = 2.4 eV on Ni)", "starting_structure": "a guess, made by putting other elements into another crystal's structure, with its cell estimated from like compounds, by learned potentials and a fit to DFT's volumes"}, "ground_state": {"method": "r²SCAN+U", "program": "dft", "energy_above_hull_meV_per_atom": 23, "magnetic_order": "antiferromagnetic"}, "notes_on_the_results": {"notes": ["The gap of these bands, 0.55 eV, is well under HSE06's, 1.38, but HSE06 can overstate the gaps of such compounds, so either may be the nearer.", "The real crystal may be a metal, without these band edges.", "The magnetic cell is twice as large as the crystal's primitive cell. That folds the bands, so the next band can be the same one, brought from another wavevector."], "on_the_method": {"known_error": "We have no test on magnets or on bands as narrow as its holes', whose masses depend strongly on the functional and the U, and whose real carriers often hop as small polarons."}}, "run_times": {"this_property": ["r²SCAN+U single point with band energies, 6 runs (18 atoms, 168 k-points, spin-polarised): from 3.8 min (bands at 1 k-point) to 7.6 min (bands at 275 k-points) on 16 vCPUs (Intel Xeon), summing to 34 min.", "BoltzTraP2, band interpolation and Boltzmann transport (18 atoms, 8 bands, 470 irreducible k-points): 7 s on 4 vCPUs (AMD EPYC).", "Together these used 9.0 vCPU-hours."]}}